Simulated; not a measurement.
{"formula": "Na2ZrSeS2", "space_group": "C2/m", "property": "electric field gradients and quadrupole couplings", "method": {"name": "r²SCAN", "program": "dft", "known_error": "In our tests on 74 crystals, 83 quadrupole couplings of various elements lay typically 10% from the measured ones, and within 25% four times in five, though small ones can be far off."}, "notes": ["The gradients are for atoms at rest. Vzz is the tensor's principal value of largest size. A coupling is the size of eQVzz/h, for the isotope's tabulated quadrupole moment Q (Stone, IAEA, INDC(NDS)-0833, 2021). A site's number counts its element's sites in the structure's order.", "The remaining notes are on the crystal's structure and ground state.", "The gap in r²SCAN is typically 20 to 30% too narrow, by our tests."], "structure": {"cell": {"a": 6.728, "b": 11.809, "c": 7.077, "beta": 109.12}, "sites": [["Na", "2a", 0, 0, 0], ["Na", "2d", 0, 0.5, 0.5], ["Na", "4g", 0, 0.3357, 0], ["Zr", "4h", 0, 0.1744, 0.5], ["Se", "4i", 0.221, 0, 0.7291], ["S", "8j", 0.2435, 0.1814, 0.2816]], "relaxed_in": "r²SCAN", "starting_structure": "a calculated one from the Open Quantum Materials Database"}, "values": {"sites": {"Na1": {"Vzz_1e21_V_per_m2": -1.31, "asymmetry": 0.03, "Vzz_axis": "towards a neighbouring Se", "isotope": "23Na", "quadrupole_coupling_size_MHz": 3.3, "highest_NQR_line_MHz": 1.65}, "Na2": {"Vzz_1e21_V_per_m2": -0.35, "asymmetry": 0.77, "Vzz_axis": "towards a neighbouring Se", "isotope": "23Na", "quadrupole_coupling_size_MHz": 0.878, "highest_NQR_line_MHz": 0.481}, "Na3": {"Vzz_1e21_V_per_m2": 0.72, "asymmetry": 0.44, "Vzz_axis": "at 89° to its shortest bond (to S)", "isotope": "23Na", "quadrupole_coupling_size_MHz": 1.82, "highest_NQR_line_MHz": 0.939}, "Zr": {"Vzz_1e21_V_per_m2": 1.01, "asymmetry": 0.22, "isotope": "91Zr", "quadrupole_coupling_size_MHz": 4.29, "highest_NQR_line_MHz": 1.27}, "Se": {"Vzz_1e21_V_per_m2": -4.62, "asymmetry": 0.05}, "S": {"Vzz_1e21_V_per_m2": -1.13, "asymmetry": 0.38, "isotope": "33S", "quadrupole_coupling_size_MHz": 1.9, "highest_NQR_line_MHz": 0.974}}}, "ground_state": {"method": "r²SCAN", "program": "dft", "energy_above_hull_meV_per_atom": 5, "magnetic_order": "none"}, "run_times": {"this_property": ["r²SCAN single point with electric field gradients (12 atoms, 160 k-points): 30 s on 4 vCPUs (Intel Xeon)."]}}